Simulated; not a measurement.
{"formula": "Ag2BeSiTe4", "space_group": "I-4", "property": "vacancy", "of": {"defect": "Si vacancy", "ends_as": "Be on Si's site, 4.2 Å from a vacancy of Be", "charge": 0}, "method": {"name": "r²SCAN+rVV10 supercell, relaxed in a fixed cell", "program": "dft", "known_error": "In 25 pure metals the vacancy's energy was 0.3 eV from the measured one on average and up to 1.1 eV off, and five vacancies other than O's in compounds with a gap were 0.2 to 1.1 eV too low; no alloy or metallic compound was checked, and of magnetic compounds only two oxides, whose O vacancies were 0.3 and 0.9 eV too high."}, "notes": ["It is in a supercell of 64 atoms that repeats every 12.5 Å.", "In the compound the chemical potential of Si is at most its element's, and wherever it is lower, the vacancy costs less by as much.", "This functional tends to spread holes that may really be localised, with a distortion and a deep level, and no starting structure was made to localise a single one.", "Only the neutral defect was calculated, though in a crystal with a gap a charged one may cost less.", "The values leave out spin–orbit coupling.", "The remaining notes are on the crystal's structure and ground state.", "r²SCAN+rVV10 puts Cu's and Ag's filled d levels too high, so such a compound's gap is typically 0.6 to 1.1 eV too narrow, and can close.", "With spin–orbit coupling a gap in r²SCAN+rVV10 is usually too narrow, so it needn't be nearer the real one than the gap without."], "caution": "Some of these results are doubtful; see the notes after them.", "values": {"formation_energy_with_its_atom_put_in_its_element_eV": 1.95, "the_same_with_no_atom_moved_eV": 2.91, "element_as": "Si (space group Fd-3m)", "change_of_net_moment_muB": 0.0}, "structure": {"cell": {"a": 6.231, "c": 11.378}, "sites": [["Ag", "2a", 0, 0, 0], ["Ag", "2c", 0, 0.5, 0.25], ["Be", "2b", 0, 0, 0.5], ["Si", "2d", 0, 0.5, 0.75], ["Te", "8g", 0.2119, 0.2455, 0.6205]], "relaxed_in": "r²SCAN+rVV10", "starting_structure": "a calculated one from the Alexandria database"}, "ground_state": {"method": "r²SCAN+rVV10", "program": "dft", "energy_above_hull_meV_per_atom": 4, "magnetic_order": "none"}, "notes_on_the_results": {"notes": ["Relaxing moves the nearest atoms: 4 Te by between 0.23 Å inwards and 0.01 Å outwards. One Be atom moves into the empty site and leaves its own, so the defect is an antisite, 4.2 Å from a vacancy of Be. The distances that shorten by 0.4 Å or more, to under 3.6 Å, are 1 Be–Te from 4.94 to 2.40 Å, 1 Be–Te from 5.07 to 2.43 Å and 1 Be–Te from 6.39 to 2.47 Å.", "The crystal's gap in r²SCAN+rVV10 is 1.25 eV, and the vacancy leaves 4.0 holes in the valence band or near it. Electrons or holes crowd the band of so small a cell, and an estimate of that, 0.11 eV, has been taken off the energy. Even so, the vacancy's energy can lie 0.5 eV from a lone one's.", "A learned potential (PET-OMat) gave DFT its first guess, and found no other low minimum by pushing the atoms around this vacancy. Five further starting structures for DFT had a new bond or two between the vacancy's anions, or one anion moved into the empty site. Those gave no clearly lower form. The potential also relaxed nearby atoms of other elements into the empty site. Only its lowest result was a further starting structure for DFT, with one Be moved in from 4.2 Å away. That led to the lowest form. No run began with a new bond between the anions around the site that the Be left, which might lower the form with the moved Be. A form with the site still empty could persist behind a barrier, which wasn't calculated. Such a search can miss a still lower form. Also relaxed: the same site from its first guess, 0.47 eV higher (its largest move is Te's 0.56 Å and its shortest new contact is Te–Te at 3.03 Å); the same site from a starting structure with bonded anions, 1.05 eV higher (its largest move is Te's 0.96 Å and its shortest new contact is Te–Te at 2.88 Å). Part of that comparison is only on the relaxation's coarser k-points."]}, "run_times": {"this_property": ["The learned potential PET-OMat, relaxations of a supercell with a vacancy (63 atoms, 1 defect position): 32 s on 16 vCPUs (AMD EPYC).", "r²SCAN+rVV10 relaxation in a fixed cell, 7 runs (63 atoms, 9 k-points): from 69 s (8 steps) to 3.5 min (14 steps) on 16 vCPUs (AMD EPYC), summing to 15 min.", "r²SCAN+rVV10 single point, 16 runs (63 atoms): from 25 s (9 k-points) to 90 s (9 k-points, spin-polarised) on 16 vCPUs (AMD EPYC), summing to 17 min.", "r²SCAN+rVV10 single point, 2 runs (8 atoms): 9 s (72 k-points) and 10 s (128 k-points) on 4 vCPUs (AMD EPYC).", "r²SCAN+rVV10 relaxation in a fixed cell, 2 runs (9 k-points): 4.2 min (63 atoms, 8 steps) and 7.0 min (64 atoms, 5 steps) on 16 vCPUs (Intel Xeon).", "r²SCAN+rVV10 single point, 2 runs (63 atoms, 9 k-points, spin-polarised): 1.8 to 4.4 min each on 16 vCPUs (Intel Xeon).", "r²SCAN+rVV10 single point, 3 runs (63 atoms): from 5.1 min (9 k-points, spin-polarised) to 13 min (16 k-points) on 4 vCPUs (Intel Xeon), summing to 24 min.", "Together these used 15 vCPU-hours.", "Its runs, timed or not, include those on the perfect crystal, but not any shared ones behind its element's energy.", "Besides those, the learned potential PET-OMat, relaxations with an atom of another element moved into the empty site: 6 min on 16 vCPUs (AMD EPYC), for 64 vacancies at once."]}}